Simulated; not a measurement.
{"reaction": "SnF → Sn + F", "what": "Loss of F from tin monofluoride as a radical, in the gas", "about": "Each species is calculated as one uncharged molecule in vacuum, in its lowest form found, whatever its form in a real solid, liquid or vapour. Molecules are chosen to fill series, and some have never been made.", "series": ["Loss of F from MF as a radical, in the gas", "Loss of X from SnX as a radical, in the gas", "Loss of F from SnFₙ as a radical, in the gas"], "method": {"program": "The DFT code, in Gaussian basis sets, with all electrons and scalar relativity (X2C).", "structures": "Shapes, conformers and spins were searched with the learned potential OrbMol-v2. The lowest few of each spin were then relaxed in PBE0-D3(BJ), which also gave the harmonic vibrations. That used x2c-TZVPPall on C and H, and the energies' basis on other atoms.", "energies": "Single points on those structures, each with a search for lower electronic states, in x2c-TZVPPall (quadruple zeta from K on) with added diffuse functions, and with no counterpoise correction. Open shells are unrestricted, and so is a singlet where that lowers it. Each species has the spin that is lowest in ωB97M-V, which is the main method. ωB97M(2) is a double hybrid.", "CCSD(T)": "On restricted Hartree–Fock orbitals, in x2c-TZVPPall, plus MP2's change on going to x2c-QZVPPall with added diffuse functions. Hf to Hg instead have cc-pwCVTZ-PP and cc-pwCVQZ-PP, with core potentials. The valence is correlated, with any shells just under it, and the rest is frozen. It isn't extrapolated to a complete basis.", "thermal_terms": "An ideal gas at 1 bar, of rigid rotors with PBE0-D3(BJ)'s unscaled harmonic vibrations. The entropy of modes under about 100 cm⁻¹ is damped by Grimme's formula. Only one conformer counts, so entropies and free energies of floppy molecules are rough. All the methods share these terms, and the spin–orbit shift.", "charges_and_bond_orders": "Intrinsic charges and spin populations come from the DFT code's own form of intrinsic atomic orbitals, and bond orders are Wiberg–Mayer indices in similar orbitals.", "spin_orbit_coupling": "Only degenerate radicals' first-order lowering is counted, from their PBE0 orbitals, or for a free atom from the DFT code's built-in PBE atom."}, "check_against_measurements": "On 36 measured main-group bond enthalpies (nearly all to H, halogens or alkyls, and none of them to Ga or In), ωB97M-V is off by a mean of 10 kJ/mol (3.1%), and passes the marks that were set beforehand. Its changes between like molecules are 18% off, and 40 of the 40 clear ones have the right sign. The other methods' mean errors are PBE0-D3(BJ) 4.7% on 39, r²SCAN-D4 5.4% on 39, ωB97M(2) 3.3%, CCSD(T) 3.3% on 38. Cases that the two ωB97M functionals were probably fitted to don't count for those.", "check_of_the_search": "Of 139 random reactions that were searched again, with 2.5 times the effort and other random starts, 0 of 263 species and 2 of 32 saddles came out over 4 kJ/mol lower. The largest fall in a barrier was 41 kJ/mol (13%). The reaction enthalpies moved by a mean of 0.1 kJ/mol (0.04%). That leaves out 1 whose repeat hadn't ended.", "doubts": ["SnF has a degenerate ground state, whose spin–orbit lowering (about 13 kJ/mol to first order) is treated only roughly, and may be missed in part or wholly. Every method shares that error.", "Sn has a degenerate ground state, whose spin–orbit lowering (about 31 kJ/mol to first order) is treated only roughly, and may be missed in part or wholly. Every method shares that error."], "products_less_reactants": {"enthalpy_at_298_K_kJ_per_mol": {"ωB97M-V": 465.8, "PBE0-D3(BJ)": 455.9, "r²SCAN-D4": 471.3, "ωB97M(2)": 464.6, "CCSD(T)": 457.5}, "agreement": "The 5 values agree on its sign. They span 15 kJ/mol, or 3% of ωB97M-V's.", "its_parts_kJ_per_mol": {"ωB97M-V electronic energy": 485.1, "spin–orbit shift": -19.5, "PBE0-D3(BJ) zero-point energy": -3.5, "heating to 298 K": 3.6}, "PBE0-D3(BJ)_entropy_at_298_K_J_per_mol_K": 86, "ωB97M-V_Gibbs_energy_at_1_bar_kJ_per_mol": {"298 K": 440, "500 K": 422, "700 K": 404}, "D3(BJ)_dispersion's_part_of_PBE0's_value_kJ_per_mol": 1.3}, "the_broken_bond_in_PBE0-D3(BJ)": {"ligand": "F", "distances_Å": {"Sn–F": 1.949}, "bond_order": 0.71, "relaxed_force_constant_N_per_m": 323, "ligand's_intrinsic_charge_e": -0.61, "ligand's_Bader_charge_e": -0.75, "electronic_energy_to_part_the_unrelaxed_fragments_kJ_per_mol": 475, "their_relaxation_afterwards_kJ_per_mol": {"the rest": 0, "the ligand": 0}}, "ceilings_on_the_rate": {"method": "A rough ceiling, as no path was searched: the equilibrium constant, times the rate at which the two products would rejoin if every collision of hard spheres 5 Å across did so, and at most kT/h. A barrier to rejoining, a change of spin or the need to line up makes the real rate lower, perhaps by powers of ten. It's the forward rate alone, in the high-pressure limit, so a small molecule at a reactor's pressure can be far slower, and a surface far faster. The rates aren't checked against measurements, and an error of 10 kJ/mol changes one 8-fold at 300 °C. The methods share their entropies, whose error can be tenfold too, and isn't in the spread.", "200 °C": {"log10_of_the_rate_per_s": {"ωB97M-V": -36.9, "PBE0-D3(BJ)": -35.8, "r²SCAN-D4": -37.5, "ωB97M(2)": -36.8, "CCSD(T)": -36.0}, "spread_across_methods_in_powers_of_ten": 1.7, "in_ωB97M-V": {"set_by": "the products' parting", "ΔH_kJ_per_mol": 468, "log10_of_the_prefactor_of_exp(−ΔH/RT)_per_s": 14.7}}, "300 °C": {"log10_of_the_rate_per_s": {"ωB97M-V": -28.0, "PBE0-D3(BJ)": -27.1, "r²SCAN-D4": -28.5, "ωB97M(2)": -27.8, "CCSD(T)": -27.2}, "spread_across_methods_in_powers_of_ten": 1.4, "in_ωB97M-V": {"set_by": "the products' parting", "ΔH_kJ_per_mol": 469, "log10_of_the_prefactor_of_exp(−ΔH/RT)_per_s": 14.8}}, "400 °C": {"log10_of_the_rate_per_s": {"ωB97M-V": -21.6, "PBE0-D3(BJ)": -20.9, "r²SCAN-D4": -22.1, "ωB97M(2)": -21.5, "CCSD(T)": -21.0}, "spread_across_methods_in_powers_of_ten": 1.2, "in_ωB97M-V": {"set_by": "the products' parting", "ΔH_kJ_per_mol": 470, "log10_of_the_prefactor_of_exp(−ΔH/RT)_per_s": 14.8}}}, "species": [{"species": "SnF", "name": "tin monofluoride", "formula": "FSn", "spin": "doublet", "⟨S²⟩_in_ωB97M-V": 0.753, "spins_tried": ["doublet", "quartet"], "starts_relaxed": {"by the learned potential": 18, "by DFT, until clearly higher": 2}, "in_PBE0-D3(BJ)": {"bonds_to_the_centre": [{"ligand": "F", "count": 1, "distances_Å": {"Sn–F": 1.949}, "bond_order": 0.71, "relaxed_force_constant_N_per_m": 323, "ligand's_intrinsic_charge_e": -0.61}], "centre's_charge_e": {"intrinsic": 0.61, "Bader": 0.75}, "centre's_intrinsic_spin_population": 0.97, "dipole_moment_D": 2.61, "highest_filled_level_eV": -4.91, "orbital_gap_eV": 1.87, "zero_point_energy_kJ_per_mol": 3.5, "entropy_at_298_K_J_per_mol_K": 242, "strongest_harmonic_infrared_bands_[cm⁻¹,km/mol]": [[578, 108]], "atoms_Å": "Sn 0.000 0.000 0.000; F -0.125 -1.931 0.229"}}, {"species": "Sn", "name": "tin atom", "formula": "Sn", "spin": "triplet", "⟨S²⟩_in_ωB97M-V": 2.003, "spins_tried": ["singlet", "triplet"], "electronic_energies_of_other_low_spins_over_this_one_kJ_per_mol": {"broken-symmetry singlet (a mixture of spins, with ⟨S²⟩ = 1.01 in ωB97M-V)": {"ωB97M-V": 21.4, "PBE0-D3(BJ)": 25.5, "r²SCAN-D4": 20.5, "ωB97M(2)": 26.9}}, "in_PBE0-D3(BJ)": {"centre's_intrinsic_spin_population": 2.0, "dipole_moment_D": 0.0, "highest_filled_level_eV": -5.04, "orbital_gap_eV": 1.82, "zero_point_energy_kJ_per_mol": 0.0, "entropy_at_298_K_J_per_mol_K": 168, "atoms_Å": "Sn 0.000 0.000 0.000"}}, {"species": "F", "name": "fluorine atom", "formula": "F", "smiles": "[F]", "spin": "doublet", "⟨S²⟩_in_ωB97M-V": 0.752}], "run_times": ["search over shapes, conformers and spins, with the learned potential OrbMol-v2 (2 atoms): 12 s on 4 vCPUs (AMD EPYC).", "PBE0-D3(BJ) relaxations and vibrations, in the DFT code, 3 runs (1 to 2 atoms): 4 to 49 s each on 4 vCPUs (AMD EPYC).", "single points in four functionals, with PBE0's charges and bond orders, in the DFT code, 4 runs (1 to 2 atoms): 3 to 38 s each on 4 vCPUs (AMD EPYC).", "PBE0 single points without and with spin–orbit coupling, in the DFT code, 3 runs (1 to 2 atoms): 3 to 8 s each on 4 vCPUs (AMD EPYC).", "CCSD(T) in a triple-zeta basis, and MP2 in a quadruple-zeta one, in the DFT code, 3 runs (1 to 2 atoms): 4 to 17 s each on 4 vCPUs (AMD EPYC).", "PBE0-D3(BJ) single points of the two unrelaxed fragments, in the DFT code (1 atoms): 5 s on 4 vCPUs (AMD EPYC)."]}